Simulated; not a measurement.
{"formula": "MgGaVO4", "space_group": "Imma", "property": "dielectric response", "method": {"name": "r²SCAN+U (U = 1 eV on V) finite displacements for the vibrations and the Born charges, by forces and Berry phases, and HSE06 perturbation theory for the electronic permittivity, at 0 K, in its magnetic order and averaged over that order's domains", "program": "dft", "known_error": "In our tests of this method on magnetic insulators in which HSE06 gave a value, most of them with a U, the electronic permittivity was typically 5% from the measured one (12 crystals, whose mean errors reached 10%), and the static one typically 7% (15, many measured at room temperature, whose mean errors reached 21%)."}, "notes": ["Perturbation theory here doesn't take r²SCAN with spin, so the electronic permittivity is HSE06's, on the same structure.", "The indices and the reflectance, at normal incidence, hold well below the gap and above the vibrations, and the polarisability is by Clausius and Mossotti's relation. A single permittivity is a mean over directions, and the single index and the reflectance follow from the mean electronic permittivity. The principal indices are listed lowest first, and the birefringence is their spread.", "Tensors have x along a and y in the plane of a and b, and a Born tensor is that of the atom at its site's listed position, with a row for each direction of the field. An element's sites are numbered in the structure's order.", "The listed frequencies are harmonic, at Γ and transverse, with each degenerate set given once, and a negative one is imaginary. Stability away from Γ wasn't calculated.", "The remaining notes are on the crystal's structure and ground state.", "In our tests on oxides, the gap in r²SCAN with a U missed measured ones by 0.5 eV on average, and was about as often too wide as too narrow.", "r²SCAN+U can choose the wrong magnetic order, or give one to a crystal that really has none."], "caution": "Some of these results are doubtful; see the notes after them.", "structure": {"cell": {"a": 5.899, "b": 5.883, "c": 8.304}, "sites": [["Mg", "4c", 0.25, 0.25, 0.25], ["Ga", "4e", 0, 0.25, 0.6313], ["V", "4a", 0, 0, 0], ["O", "8h", 0, 0.0076, 0.238], ["O", "8i", 0.2418, 0.25, 0.0015]], "relaxed_in": "r²SCAN+U (U = 1 eV on V)", "starting_structure": "a calculated one from the Alexandria database"}, "values": {"static_permittivity": null, "electronic_permittivity": 3.82, "ionic_permittivity": null, "refractive_index": 1.96, "principal_refractive_indices": [1.918, 1.965, 1.983], "birefringence": 0.065, "reflectance_below_the_gap": 0.105, "electronic_polarisability_Å3_per_formula_unit": 8.34, "static_permittivity_tensor": null, "electronic_permittivity_tensor": [[3.68, 0, 0], [0, 3.86, 0], [0, 0, 3.93]], "born_charges_e": [{"site": "Mg", "mean": 2.04, "tensor": [[1.97, 0, 0.29], [0, 2.11, 0], [0.53, 0, 2.05]]}, {"site": "Ga", "mean": 3.1, "tensor": [[3.4, 0, 0], [0, 2.65, 0], [0, 0, 3.24]]}, {"site": "V", "mean": 3.25, "tensor": [[2.77, 0, 0], [0, 3.31, -0.32], [0, -0.23, 3.66]]}, {"site": "O1", "mean": -2.07, "tensor": [[-1.59, 0, 0], [0, -1.87, 0.38], [0, 0.27, -2.74]]}, {"site": "O2", "mean": -2.13, "tensor": [[-2.48, 0, 0.35], [0, -2.16, 0], [0.4, 0, -1.74]]}], "infrared_active_frequencies_cm-1": [198, 201, 203, 228, 233, 309, 403, 413, 417, 435, 437, 443, 452, 488, 496, 524, 598, 603, 608, 691], "permittivity_that_each_adds": null, "other_optical_frequencies_cm-1": [-168, 202, 210, 212, 214, 314, 319, 342, 383, 393, 409, 427, 501, 510, 522, 576, 610, 646, 723], "highest_polar_longitudinal_frequency_cm-1": 781}, "ground_state": {"method": "r²SCAN+U", "program": "dft", "energy_above_hull_meV_per_atom": 0, "magnetic_order": "antiferromagnetic"}, "notes_on_the_results": {"notes": ["The static permittivity is too unsure to count as a result. A vibration at Γ is imaginary, at 168i cm⁻¹, so in r²SCAN+U the crystal would distort, unless zero-point motion or heat holds it. The ions' response holds only at a minimum. Moving the atoms along the vibration at 168i cm⁻¹ would lower the space group to C2/c. As calculated, the static permittivity would be 9.44 along a, 8.70 along b and 10.5 along c, with a mean of 9.55.", "The lowest optical vibration's kinetic energy is 100% O, and the highest one's 100% O.", "By site, the lowest vibration's kinetic energy is 100% O2.", "Where the gap without exact exchange is narrow or closed, as it is here, HSE06's electronic permittivity can be far off.", "The structure's symmetry forbids piezoelectricity.", "For comparison, the crystal was relaxed again and calculated wholly in PBEsol, with a U of 2.4 eV on V. Its volume there is the same. Its gap on the k-mesh is then 1.48 eV. That gives a mean electronic permittivity of 4.50 and a static one of 10.3, with the lowest vibration at 192 cm⁻¹. That relaxation, and any run in PBEsol with phonons or Berry phases, count in this record's times, but not in its values."]}, "run_times": {"this_property": ["r²SCAN+U finite-difference Γ-point phonons with their ground state (28 atoms, 64 k-points, spin-polarised): 14 min on 16 vCPUs (AMD EPYC).", "r²SCAN+U single point with Berry-phase polarisation, 26 runs (28 atoms, 75 k-points, spin-polarised): 15 to 78 s each on 16 vCPUs, summing to 24 min.", "HSE06 single point (28 atoms, 18 k-points, spin-polarised): 5.9 min on 16 vCPUs (AMD EPYC).", "HSE06 DFPT permittivity and Born charges with their ground state (28 atoms, 18 k-points, further k-points of its own for the field's response, spin-polarised): 3.3 min on 32 vCPUs (AMD EPYC).", "PBEsol+U single point, 2 runs (28 atoms, 32 k-points, spin-polarised): 22 to 24 s each on 4 vCPUs.", "PBEsol+U single point (28 atoms, 160 k-points, spin-polarised): 19 s on 16 vCPUs (AMD EPYC).", "PBEsol+U search for the lowest filling of the orbitals (28 atoms, 15 k-points, spin-polarised, light settings): 77 s on 4 vCPUs (AMD EPYC).", "PBEsol+U relaxation (28 atoms, 32 k-points, spin-polarised, 6 steps): 15 s on 16 vCPUs (AMD EPYC).", "PBEsol+U single point with band energies, 2 runs (28 atoms, 160 k-points, spin-polarised): 16 s (bands at 12 k-points) and 27 s (bands at 80 k-points) on 16 vCPUs (AMD EPYC).", "PBEsol+U DFPT Γ-point phonons, permittivity and Born charges with their ground state (28 atoms, 64 k-points, further k-points of its own for the field's response, spin-polarised): 5.5 min on 16 vCPUs (AMD EPYC).", "Together these used 15 vCPU-hours."]}}